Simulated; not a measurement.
{"formula": "K4La3PrSe8", "space_group": "R-3m", "property": "refractive index and optical absorption", "method": {"name": "r²SCAN+rVV10 by independent particles, moved to HSE06's gap, without excitons, local fields, phonons or spin–orbit coupling", "program": "our DFT code", "known_error": "We have no test with 4f electrons held in the core, and in our tests on 54 other crystals with direct gaps over 1.2 eV, it missed the refractive index measured below the gap by 3% on average."}, "notes": ["The 4f electrons of Pr are held in the core, so every transition from or to them is missing, and the real crystal can absorb light below these onsets. r²SCAN+rVV10 misplaces the f levels of La, so the transitions from or to them are unreliable.", "The onsets share the error of HSE06's gap. In our tests on six semiconductors with 4f electrons in the core, HSE06's gap was narrower than the measured one, mostly an edge of absorption, by 0.35 eV on average and by up to 0.6.", "The remaining notes are on the crystal's structure and ground state.", "Pr is calculated as trivalent, with its 4f electrons held in the core, so their moment and levels are left out. Its PAW file is pslibrary's, regenerated with an added f projector that was set by agreement with VASP.", "The gap in r²SCAN+rVV10 is usually too narrow, but the 4f levels that are left out, above all Pr's and Tb's, can really lie inside a wide gap, and make the real one narrower still."], "structure": {"cell": {"a": 8.796, "c": 22.64}, "sites": [["K", "3a", 0, 0, 0], ["K", "9e", 0.5, 0, 0], ["La", "9d", 0.5, 0, 0.5], ["Pr", "3b", 0, 0, 0.5], ["Se", "6c", 0, 0, 0.2387], ["Se", "18h", 0.1657, 0.8343, 0.5719]], "relaxed_in": "r²SCAN+rVV10", "starting_structure": "a calculated one from the Alexandria database"}, "values": {"refractive_index_at_long_wavelengths": 2.26, "electronic_permittivity": 5.12, "refractive_index_at_589_nm": 2.41, "refractive_index_at_589_nm_by_polarisation": {"across c": 2.47, "along c": 2.29}, "birefringence_at_long_wavelengths": 0.133, "birefringence_at_589_nm": 0.179, "abbe_number": 10, "onset_of_direct_absorption_at_1_per_μm_eV": 3.27, "onset_above_band_gap_eV": 0.38, "onset_of_direct_absorption_at_10_per_μm_eV": 3.39, "direct_absorption_at_589_nm_per_μm": 0, "efficiency_of_an_ideal_solar_cell_0.5_μm_thick_by_direct_absorption_percent": 2.4}, "ground_state": {"method": "r²SCAN+rVV10", "program": "our DFT code", "energy_above_hull_meV_per_atom": 0, "magnetic_order_without_4f_moments": "none"}, "notes_on_the_results": {"notes": ["Every transition is moved up by 0.43 eV, which makes the least direct gap 2.89 eV, as in HSE06. That is also its band gap. The calculated cell is nearly 4 copies of a smaller one, whose bands it folds together, so the least direct gap here may be an indirect gap of that smaller cell.", "The transition across r²SCAN+rVV10's least direct gap, at Γ in this cell's folded zone, is weak: its Kane energy 2|p|²/m is 0.02 eV, as a mean over polarisations (0.03 across c and 0.00 along c). Several states lie at each end, and the Kane energy is summed over those at one end. The first transition at that point whose mean Kane energy is 1 eV or more lies 0.39 eV higher.", "Direct absorption that is under 1 per μm, but can still matter in a thick piece, begins at the least direct gap of 2.89 eV.", "The polarisations' onsets lie close together: their spread, from where one reaches 1 per μm to where all do, is 0.07 eV.", "Up to 10 eV, the mean ε₂, smoothed by 0.1 eV, has peaks of 6.3 at 3.9 eV, 5.5 at 4.6 eV, 8.2 at 6.7 eV and 7.2 at 7.5 eV.", "Sunlight (AM1.5G) offers 2.5 mA/cm² above the band gap of 2.89 eV, of which a film 500 nm thick on a mirror, with no reflection at its front, absorbs 1.0. With only the radiative loss of a perfect absorber with that gap, a film's efficiency would be 2.4%."]}, "run_times": {"this_property": ["Our DFT code, HSE06 single point with band energies (16 atoms, 25 k-points, bands at 3 k-points): 1.7 min on 16 vCPUs (AMD EPYC).", "Our DFT code, r²SCAN+rVV10 single point with independent-particle optics (16 atoms, 50 k-points, 233 bands, k·p interpolation between the k-points): 87 s on 4 vCPUs (AMD EPYC).", "Our DFT code, r²SCAN+rVV10 single point with independent-particle optics (16 atoms, 50 k-points, 1 k-point for the optics, 72 empty bands): 39 s on 4 vCPUs (AMD EPYC).", "Together these used 35 vCPU-minutes."]}}